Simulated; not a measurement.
{"formula": "Sr3P6O6N8", "space_group": "P-3", "property": "orbital make-up of the electronic states", "method": {"name": "r²SCAN, with Löwdin's projections of the states", "program": "our DFT code", "known_error": "In our tests on 61 crystals, our DFT code and VASP agreed within 0.05 eV on a centre and 1 point on a share nine times in ten, but another choice of orbitals often changes a share by 10 to 60% of itself, and typically moves a centre by 0.1 eV, or by 0.3 for an early metal's d and 0.7 for a metal's p."}, "notes": ["Our DFT code projects the states on free atoms' orbitals, made orthogonal by Löwdin's method, and our own script averages over energy, so counts and shares are approximate.", "A shell's centre is the mean energy of the middle 80% of its filled states, over all its element's atoms, and its marks are the means around their 10% and 90% points. Its count includes its share of the bonds, so a formally empty shell has one too.", "What a shell has below the lowest energy that is counted, as in the 2s bands of N, O and F, is left out, so its count can be short.", "Energies are from the valence-band top, and states are counted down to −12 eV. A shell may have gaps between its marks, so its centre is a mean and needn't be a level. Weight in a distant band can pull a mark far out, and the centre too.", "The shares of the highest filled and the lowest empty state are means over any states that are degenerate with them. Those within 0.3 eV can differ, since a flatter band nearby can outweigh that state.", "The rest of the states lies in shells that aren't named, such as most elements' outer s, or in no orbital, as between the atoms. At the lowest empty state it is so large that the named shells are a poor description. Most metals' empty p shells aren't projected on, so their neighbours' counts and shares take in part of that weight.", "The empty d shell of Sr is projected on for the shares, and not for the counts.", "The d shell of Sr is wide enough to take in part of the neighbours' states, so its weight in the filled states can be too high.", "The remaining notes are on the crystal's structure and ground state.", "The gap in r²SCAN is typically 20 to 30% too narrow, by our tests."], "values": {"filled_shells": {"P 3p": {"electrons_per_atom": 1.4, "centre_eV": -6.71, "lower_mark_eV": -9.9, "upper_mark_eV": -3.2}, "O 2p": {"electrons_per_atom": 5.1, "centre_eV": -3.59, "lower_mark_eV": -6.2, "upper_mark_eV": -1.6}, "N 2p": {"electrons_per_atom": 4.5, "centre_eV": -3.74, "lower_mark_eV": -9.1, "upper_mark_eV": -0.9}}, "shares_within_0.3_eV_of_the_valence_band_top_percent": {"N 2p": 91, "O 2p": 4, "P 3p": 1, "Sr 4d": 1, "the rest": 3}, "shares_within_0.3_eV_of_the_conduction_band_bottom_percent": {"Sr 4d": 41, "P 3p": 12, "N 2p": 8, "O 2p": 3, "the rest": 36}, "shares_of_the_highest_filled_state_percent": {"N 2p": 91, "O 2p": 4, "Sr 4d": 2, "the rest": 3}, "shares_of_the_lowest_empty_state_percent": {"Sr 4d": 29, "N 2p": 5, "P 3p": 5, "O 2p": 2, "the rest": 59}}, "structure": {"cell": {"a": 7.312, "c": 6.032}, "sites": [["Sr", "1a", 0, 0, 0], ["Sr", "2d", "1/3", "2/3", 0.1158], ["P", "6g", 0.1761, 0.3982, 0.6104], ["O", "6g", 0.074, 0.3641, 0.8387], ["N", "2d", "1/3", "2/3", 0.58], ["N", "6g", 0.0276, 0.3303, 0.3942]], "relaxed_in": "r²SCAN", "starting_structure": "a measured one from the Crystallography Open Database"}, "ground_state": {"method": "r²SCAN", "program": "our DFT code", "energy_above_hull_meV_per_atom": 0, "magnetic_order": "none"}, "run_times": {"this_property": ["Our DFT code, r²SCAN single point with density of states, 2 runs (23 atoms, 4×4×4 k-mesh, 9×9×9 k-mesh for the density of states): 23 to 24 s each on 16 vCPUs (AMD EPYC).", "Of these, the runs added for the analysis of the shells used 6.1 vCPU-minutes.", "Of these, the runs added for the analysis of the band edges used 6.4 vCPU-minutes."]}}